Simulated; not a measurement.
{"formula": "La5Rh2Pt2", "space_group": "Cmce", "property": "electric field gradients and quadrupole couplings", "method": {"name": "r²SCAN", "program": "dft", "known_error": "These runs use's own PAW data, which differ from the ground state's."}, "notes": ["The gradients are for atoms at rest. Vzz is the tensor's principal value of largest size. A coupling is the size of eQVzz/h, for the isotope's tabulated quadrupole moment Q (Stone, IAEA, INDC(NDS)-0833, 2021). A site's number counts its element's sites in the structure's order.", "Spin–orbit coupling is left out, which can move the gradients at and beside Pt. In our tests it moved some heavy elements' by next to nothing, and Bi's in Bi₂Se₃ by over half.", "We haven't compared a gradient at Pt with measurement, so the known error doesn't cover it."], "caution": "Some of these results are doubtful; see the notes after them.", "values": {"sites": {"La1": {"Vzz_1e21_V_per_m2": -2.44, "asymmetry": 0.36, "isotope": "139La", "quadrupole_coupling_size_MHz": 12.1, "highest_NQR_line_MHz": 2.56}, "La2": {"Vzz_1e21_V_per_m2": -3.55, "asymmetry": 0.33, "isotope": "139La", "quadrupole_coupling_size_MHz": 17.7, "highest_NQR_line_MHz": 3.74}, "Rh": {"Vzz_1e21_V_per_m2": -7.28, "asymmetry": 0.14}, "Pt": {"Vzz_1e21_V_per_m2": -6.08, "asymmetry": 0.19, "Vzz_axis": "at 30° to its shortest bond (to La)"}}}, "structure": {"cell": {"a": 15.124, "b": 7.884, "c": 7.812}, "sites": [["La", "4a", 0, 0, 0], ["La", "16g", 0.1359, 0.1734, 0.3343], ["Rh", "8f", 0, 0.1324, 0.6294], ["Pt", "8d", 0.2034, 0, 0]], "relaxed_in": "r²SCAN", "starting_structure": "a calculated one from the Alexandria database"}, "ground_state": {"method": "r²SCAN", "program": "dft", "energy_above_hull_meV_per_atom": null, "magnetic_order": "none"}, "notes_on_the_results": {"notes": ["By Löwdin's projections in the DFT code, Pt's d orbitals hold 9.02 electrons, and dxy + dx²−y² − (dxz + dyz)/2 − dz² is −0.04, with z along the axis of Vzz. These counts move charge from anions to cations, so they compare only between sites with like neighbours, and to about 0.03 electron. A positive imbalance makes Vzz more positive, but uneven p orbitals, which aren't counted, often outweigh it.", "The gradient at Pt is what is left of large parts that cancel.", "At La1, La2 and Rh, a coarser mesh of k-points may change the gradient by up to a quarter, or by 0.04 × 10²¹ V/m² where it is small.", "The remaining notes are on the crystal's structure and ground state.", "We don't give the energy above the hull, which is in doubt."]}, "run_times": {"this_property": ["r²SCAN single point with electric field gradients (18 atoms, 448 k-points): 5.6 min on 4 vCPUs (Intel Xeon).", "r²SCAN single point with electric field gradients on a coarser k-mesh as a check (18 atoms, 200 k-points): 2.5 min on 4 vCPUs (Intel Xeon).", "r²SCAN single point (18 atoms, 200 k-points): 48 s on 16 vCPUs (Intel Xeon).", "Together these used 45 vCPU-minutes."]}}